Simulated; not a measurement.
{"formula": "Zr(H2PO4)(PO4)·2H2O", "space_group": "P2_1", "property": "Raman spectrum", "method": {"name": "harmonic modes at Γ, from force constants by displacements in r²SCAN+rVV10, and Born charges and Raman tensors by perturbation theory in r²SCAN, with Placzek's formula for a powder's areas at 532 nm and 300 K, off resonance", "program": "The DFT code, with our own scripts for the modes, their symmetries and their areas", "known_error": "In our tests on 40 insulators, half of 110 measured Raman lines were met within 1.4%, and nine in ten within 7%; the line of largest area was the one that is measured strongest in 8 of 10 crystals (whose spectra we took from memory), and no efficiency was set against a measured one."}, "notes": ["Strongest means of largest area. Widths aren't calculated, and a narrow line may stand taller.", "Only a few kinds of bond are examined in naming a mode's motion, so it may also stretch others.", "Stability away from Γ wasn't calculated.", "The remaining notes are on the crystal's structure and ground state.", "The gap in r²SCAN+rVV10 is typically 20 to 30% too narrow, by our tests."], "caution": "Some of these results are doubtful; see the notes after them.", "structure": {"cell": {"a": 5.384, "b": 6.604, "c": 12.225, "beta": 101.04}, "sites": [["Zr", "2a", 0.1814, 0.0026, 0.369], ["H", "2a", -0.0576, 0.8523, 0.9711], ["H", "2a", 0.0051, 0.9206, 0.0948], ["H", "2a", 0.1675, 0.431, 0.2221], ["H", "2a", 0.111, 0.5953, 0.1274], ["H", "2a", 0.3535, 0.9218, 0.0385], ["H", "2a", 0.4847, 0.5933, 0.1855], ["P", "2a", 0.245, 0.5037, 0.4423], ["P", "2a", 0.3814, 0.4095, 0.8087], ["O", "2a", 0.0825, 0.4995, 0.5321], ["O", "2a", 0.1157, 0.4955, 0.775], ["O", "2a", 0.0649, 0.8334, 0.041], ["O", "2a", 0.1859, 0.3187, 0.3652], ["O", "2a", 0.1864, 0.6916, 0.3693], ["O", "2a", 0.2137, 0.4761, 0.1526], ["O", "2a", 0.3553, 0.175, 0.7958], ["O", "2a", 0.4678, 0.466, 0.9345], ["O", "2a", 0.4296, -0.0066, 0.257], ["O", "2a", 0.4752, 0.0027, 0.502]], "relaxed_in": "r²SCAN+rVV10", "starting_structure": "a measured one from the Crystallography Open Database"}, "values": {"lines_allowed_by_symmetry": 111, "strongest_line_cm-1": 3384, "strongest_line_percent_of_area": 10, "strongest_line_efficiency_1e-9_per_cm_per_sr": 32, "total_efficiency_1e-9_per_cm_per_sr": 330, "lines": [{"frequency_cm-1": 49, "symmetry": "A", "area_percent_of_strongest": null, "kinetic_energy_and_motion": "O 77%"}, {"frequency_cm-1": 53, "symmetry": "B", "area_percent_of_strongest": 3, "kinetic_energy_and_motion": "O 92%"}, {"frequency_cm-1": 60, "symmetry": "A", "area_percent_of_strongest": 1, "kinetic_energy_and_motion": "O 60%, Zr 23%"}, {"frequency_cm-1": 61, "symmetry": "B", "area_percent_of_strongest": 22, "kinetic_energy_and_motion": "O 74%, P 21%; shifts H₂PO₄ groups"}, {"frequency_cm-1": 83, "symmetry": "A", "area_percent_of_strongest": 76, "kinetic_energy_and_motion": "O 61%, Zr 19%, P 16%"}, {"frequency_cm-1": 88, "symmetry": "B", "area_percent_of_strongest": 5, "kinetic_energy_and_motion": "O 82%"}, {"frequency_cm-1": 89, "symmetry": "A", "area_percent_of_strongest": 3, "kinetic_energy_and_motion": "O 81%; shifts H₂O groups"}, {"frequency_cm-1": 98, "symmetry": "B", "area_percent_of_strongest": 11, "kinetic_energy_and_motion": "O 69%, Zr 25%"}, {"frequency_cm-1": 104, "symmetry": "A", "area_percent_of_strongest": 7, "kinetic_energy_and_motion": "O 82%"}, {"frequency_cm-1": 106, "symmetry": "B", "area_percent_of_strongest": 5, "kinetic_energy_and_motion": "O 90%"}, {"frequency_cm-1": 113, "symmetry": "B", "area_percent_of_strongest": 5, "kinetic_energy_and_motion": "O 87%"}, {"frequency_cm-1": 117, "symmetry": "A", "area_percent_of_strongest": "<1", "kinetic_energy_and_motion": "O 86%"}, {"frequency_cm-1": 127, "symmetry": "A", "area_percent_of_strongest": 3, "kinetic_energy_and_motion": "O 68%, P 17%"}, {"frequency_cm-1": 130, "symmetry": "B", "area_percent_of_strongest": 10, "kinetic_energy_and_motion": "O 81%"}, {"frequency_cm-1": 149, "symmetry": "B", "area_percent_of_strongest": 1, "kinetic_energy_and_motion": "O 64%, Zr 22%"}, {"frequency_cm-1": 155, "symmetry": "A", "area_percent_of_strongest": 6, "kinetic_energy_and_motion": "O 91%"}, {"frequency_cm-1": 157, "symmetry": "B", "area_percent_of_strongest": 2, "kinetic_energy_and_motion": "O 70%"}, {"frequency_cm-1": 161, "symmetry": "B", "area_percent_of_strongest": 2, "kinetic_energy_and_motion": "O 81%"}, {"frequency_cm-1": 162, "symmetry": "A", "area_percent_of_strongest": 13, "kinetic_energy_and_motion": "O 71%, H 26%; shifts H₂O groups"}, {"frequency_cm-1": 170, "symmetry": "B", "area_percent_of_strongest": 2, "kinetic_energy_and_motion": "O 82%"}, {"frequency_cm-1": 174, "symmetry": "A", "area_percent_of_strongest": 7, "kinetic_energy_and_motion": "O 73%; shifts H₂O groups"}, {"frequency_cm-1": 193, "symmetry": "B", "area_percent_of_strongest": 1, "kinetic_energy_and_motion": "O 87%; shifts H₂O groups"}, {"frequency_cm-1": 195, "symmetry": "A", "area_percent_of_strongest": 16, "kinetic_energy_and_motion": "O 70%, Zr 22%"}, {"frequency_cm-1": 211, "symmetry": "A", "area_percent_of_strongest": 1, "kinetic_energy_and_motion": "O 97%; turns PO₄ groups"}, {"frequency_cm-1": 216, "symmetry": "B", "area_percent_of_strongest": 2, "kinetic_energy_and_motion": "O 80%"}, {"frequency_cm-1": 221, "symmetry": "A", "area_percent_of_strongest": 3, "kinetic_energy_and_motion": "O 88%"}, {"frequency_cm-1": 235, "symmetry": "A", "area_percent_of_strongest": 2, "kinetic_energy_and_motion": "O 74%, Zr 21%"}, {"frequency_cm-1": 242, "symmetry": "B", "area_percent_of_strongest": 5, "kinetic_energy_and_motion": "O 73%"}, {"frequency_cm-1": 242, "symmetry": "A", "area_percent_of_strongest": 16, "kinetic_energy_and_motion": "O 61%, Zr 27%"}, {"frequency_cm-1": 251, "symmetry": "B", "area_percent_of_strongest": 5, "kinetic_energy_and_motion": "O 76%, P 17%"}, {"frequency_cm-1": 251, "symmetry": "A", "area_percent_of_strongest": 25, "kinetic_energy_and_motion": "O 84%"}, {"frequency_cm-1": 263, "symmetry": "B", "area_percent_of_strongest": 2, "kinetic_energy_and_motion": "O 53%, Zr 42%"}, {"frequency_cm-1": 270, "symmetry": "A", "area_percent_of_strongest": 25, "kinetic_energy_and_motion": "O 72%"}, {"frequency_cm-1": 312, "symmetry": "A", "area_percent_of_strongest": 34, "kinetic_energy_and_motion": "Zr 49%, O 44%"}, {"frequency_cm-1": 325, "symmetry": "B", "area_percent_of_strongest": 1, "kinetic_energy_and_motion": "O 53%, Zr 23%, H 20%"}, {"frequency_cm-1": 329, "symmetry": "B", "area_percent_of_strongest": 2, "kinetic_energy_and_motion": "O 68%, Zr 19%"}, {"frequency_cm-1": 330, "symmetry": "A", "area_percent_of_strongest": 3, "kinetic_energy_and_motion": "O 78%"}, {"frequency_cm-1": 333, "symmetry": "A", "area_percent_of_strongest": 3, "kinetic_energy_and_motion": "O 82%"}, {"frequency_cm-1": 349, "symmetry": "A", "area_percent_of_strongest": "<1", "kinetic_energy_and_motion": "O 96%; bends PO₄ groups"}, {"frequency_cm-1": 356, "symmetry": "B", "area_percent_of_strongest": 1, "kinetic_energy_and_motion": "O 68%, H 18%"}, {"frequency_cm-1": 364, "symmetry": "B", "area_percent_of_strongest": 10, "kinetic_energy_and_motion": "O 82%"}, {"frequency_cm-1": 371, "symmetry": "A", "area_percent_of_strongest": 3, "kinetic_energy_and_motion": "O 86%; bends H₂PO₄ groups"}, {"frequency_cm-1": 389, "symmetry": "B", "area_percent_of_strongest": 1, "kinetic_energy_and_motion": "O 56%, H 39%"}, {"frequency_cm-1": 398, "symmetry": "B", "area_percent_of_strongest": 3, "kinetic_energy_and_motion": "O 88%"}, {"frequency_cm-1": 401, "symmetry": "A", "area_percent_of_strongest": 8, "kinetic_energy_and_motion": "O 88%; bends H₂PO₄ groups"}, {"frequency_cm-1": 411, "symmetry": "B", "area_percent_of_strongest": "<1", "kinetic_energy_and_motion": "O 94%"}, {"frequency_cm-1": 414, "symmetry": "A", "area_percent_of_strongest": 19, "kinetic_energy_and_motion": "O 67%, H 29%"}, {"frequency_cm-1": 421, "symmetry": "B", "area_percent_of_strongest": "<1", "kinetic_energy_and_motion": "O 95%; bends PO₄ groups"}, {"frequency_cm-1": 426, "symmetry": "A", "area_percent_of_strongest": 6, "kinetic_energy_and_motion": "O 69%, H 27%"}, {"frequency_cm-1": 499, "symmetry": "B", "area_percent_of_strongest": 1, "kinetic_energy_and_motion": "O 68%, P 22%; bends H₂PO₄ groups"}, {"frequency_cm-1": 507, "symmetry": "A", "area_percent_of_strongest": 8, "kinetic_energy_and_motion": "O 74%, P 20%; bends H₂PO₄ groups"}, {"frequency_cm-1": 519, "symmetry": "B", "area_percent_of_strongest": 1, "kinetic_energy_and_motion": "O 63%, H 19%, P 16%; bends H₂PO₄ groups"}, {"frequency_cm-1": 522, "symmetry": "A", "area_percent_of_strongest": 9, "kinetic_energy_and_motion": "O 71%, P 21%; bends H₂PO₄ groups"}, {"frequency_cm-1": 528, "symmetry": "B", "area_percent_of_strongest": 1, "kinetic_energy_and_motion": "H 62%, O 30%; turns H₂O groups"}, {"frequency_cm-1": 536, "symmetry": "A", "area_percent_of_strongest": "<1", "kinetic_energy_and_motion": "O 37%, H 35%, P 23%"}, {"frequency_cm-1": 542, "symmetry": "A", "area_percent_of_strongest": "<1", "kinetic_energy_and_motion": "H 48%, O 30%, P 18%"}, {"frequency_cm-1": 553, "symmetry": "B", "area_percent_of_strongest": 1, "kinetic_energy_and_motion": "O 50%, P 26%, H 21%; bends H₂PO₄ groups"}, {"frequency_cm-1": 573, "symmetry": "B", "area_percent_of_strongest": "<1", "kinetic_energy_and_motion": "O 62%, P 29%; bends PO₄ groups"}, {"frequency_cm-1": 574, "symmetry": "A", "area_percent_of_strongest": 9, "kinetic_energy_and_motion": "O 58%, P 27%; bends H₂PO₄ groups"}, {"frequency_cm-1": 594, "symmetry": "B", "area_percent_of_strongest": "<1", "kinetic_energy_and_motion": "O 56%, P 39%; bends PO₄ groups"}, {"frequency_cm-1": 604, "symmetry": "A", "area_percent_of_strongest": "<1", "kinetic_energy_and_motion": "O 58%, P 34%; bends PO₄ groups"}, {"frequency_cm-1": 614, "symmetry": "B", "area_percent_of_strongest": "<1", "kinetic_energy_and_motion": "H 52%, O 33%"}, {"frequency_cm-1": 632, "symmetry": "A", "area_percent_of_strongest": 13, "kinetic_energy_and_motion": "O 65%, P 26%; bends PO₄ groups"}, {"frequency_cm-1": 642, "symmetry": "B", "area_percent_of_strongest": "<1", "kinetic_energy_and_motion": "H 48%, O 36%, P 16%"}, {"frequency_cm-1": 666, "symmetry": "A", "area_percent_of_strongest": 1, "kinetic_energy_and_motion": "H 91%; turns H₂O groups"}, {"frequency_cm-1": 681, "symmetry": "B", "area_percent_of_strongest": "<1", "kinetic_energy_and_motion": "H 79%, O 17%"}, {"frequency_cm-1": 713, "symmetry": "A", "area_percent_of_strongest": 1, "kinetic_energy_and_motion": "H 91%; turns H₂O groups"}, {"frequency_cm-1": 716, "symmetry": "A", "area_percent_of_strongest": 1, "kinetic_energy_and_motion": "H 89%; turns H₂O groups"}, {"frequency_cm-1": 724, "symmetry": "B", "area_percent_of_strongest": "<1", "kinetic_energy_and_motion": "H 90%; turns H₂O groups"}, {"frequency_cm-1": 870, "symmetry": "A", "area_percent_of_strongest": 1, "kinetic_energy_and_motion": "H 95%"}, {"frequency_cm-1": 877, "symmetry": "B", "area_percent_of_strongest": 1, "kinetic_energy_and_motion": "H 93%; bends H₂PO₄ groups"}, {"frequency_cm-1": 913, "symmetry": "A", "area_percent_of_strongest": 3, "kinetic_energy_and_motion": "H 90%; turns H₂O groups"}, {"frequency_cm-1": 925, "symmetry": "B", "area_percent_of_strongest": 1, "kinetic_energy_and_motion": "O 70%, H 17%; stretches P–O symmetrically"}, {"frequency_cm-1": 927, "symmetry": "A", "area_percent_of_strongest": 27, "kinetic_energy_and_motion": "O 59%, H 30%; stretches P–O symmetrically"}, {"frequency_cm-1": 931, "symmetry": "B", "area_percent_of_strongest": "<1", "kinetic_energy_and_motion": "H 76%, O 22%"}, {"frequency_cm-1": 943, "symmetry": "A", "area_percent_of_strongest": 10, "kinetic_energy_and_motion": "H 63%, O 35%"}, {"frequency_cm-1": 990, "symmetry": "B", "area_percent_of_strongest": 2, "kinetic_energy_and_motion": "H 81%; turns H₂O groups"}, {"frequency_cm-1": 1007, "symmetry": "A", "area_percent_of_strongest": 21, "kinetic_energy_and_motion": "O 61%, P 38%; stretches P–O antisymmetrically"}, {"frequency_cm-1": 1014, "symmetry": "B", "area_percent_of_strongest": 3, "kinetic_energy_and_motion": "O 61%, P 37%; stretches P–O antisymmetrically"}, {"frequency_cm-1": 1016, "symmetry": "B", "area_percent_of_strongest": 3, "kinetic_energy_and_motion": "O 60%, P 35%; stretches P–O antisymmetrically"}, {"frequency_cm-1": 1018, "symmetry": "B", "area_percent_of_strongest": 6, "kinetic_energy_and_motion": "O 54%, P 37%; stretches P–O antisymmetrically"}, {"frequency_cm-1": 1019, "symmetry": "A", "area_percent_of_strongest": 28, "kinetic_energy_and_motion": "O 60%, P 39%; stretches P–O antisymmetrically"}, {"frequency_cm-1": 1020, "symmetry": "A", "area_percent_of_strongest": 23, "kinetic_energy_and_motion": "O 59%, P 38%; stretches P–O antisymmetrically"}, {"frequency_cm-1": 1045, "symmetry": "A", "area_percent_of_strongest": 59, "kinetic_energy_and_motion": "O 60%, P 38%; stretches P–O antisymmetrically"}, {"frequency_cm-1": 1062, "symmetry": "B", "area_percent_of_strongest": 4, "kinetic_energy_and_motion": "O 80%, P 18%; stretches P–O"}, {"frequency_cm-1": 1070, "symmetry": "B", "area_percent_of_strongest": 3, "kinetic_energy_and_motion": "O 79%, P 16%; stretches P–O"}, {"frequency_cm-1": 1077, "symmetry": "A", "area_percent_of_strongest": 31, "kinetic_energy_and_motion": "O 73%, P 24%; stretches P–O"}, {"frequency_cm-1": 1086, "symmetry": "A", "area_percent_of_strongest": 20, "kinetic_energy_and_motion": "O 78%, P 19%; stretches P–O"}, {"frequency_cm-1": 1090, "symmetry": "B", "area_percent_of_strongest": 5, "kinetic_energy_and_motion": "O 60%, P 38%; stretches P–O antisymmetrically"}, {"frequency_cm-1": 1136, "symmetry": "A", "area_percent_of_strongest": 11, "kinetic_energy_and_motion": "O 69%, P 27%; stretches P–O symmetrically"}, {"frequency_cm-1": 1214, "symmetry": "B", "area_percent_of_strongest": "<1", "kinetic_energy_and_motion": "O 65%, P 32%; stretches P–O antisymmetrically"}, {"frequency_cm-1": 1235, "symmetry": "A", "area_percent_of_strongest": 1, "kinetic_energy_and_motion": "H 92%; bends H₂PO₄ groups"}, {"frequency_cm-1": 1262, "symmetry": "B", "area_percent_of_strongest": "<1", "kinetic_energy_and_motion": "H 92%; bends H₂PO₄ groups"}, {"frequency_cm-1": 1295, "symmetry": "B", "area_percent_of_strongest": "<1", "kinetic_energy_and_motion": "H 89%; bends H₂PO₄ groups"}, {"frequency_cm-1": 1303, "symmetry": "A", "area_percent_of_strongest": 3, "kinetic_energy_and_motion": "H 90%; bends H₂PO₄ groups"}, {"frequency_cm-1": 1570, "symmetry": "A", "area_percent_of_strongest": 3, "kinetic_energy_and_motion": "H 93%; bends H₂O groups"}, {"frequency_cm-1": 1575, "symmetry": "B", "area_percent_of_strongest": 1, "kinetic_energy_and_motion": "H 93%; bends H₂O groups"}, {"frequency_cm-1": 1657, "symmetry": "B", "area_percent_of_strongest": "<1", "kinetic_energy_and_motion": "H 94%; bends H₂O groups"}, {"frequency_cm-1": 1658, "symmetry": "A", "area_percent_of_strongest": "<1", "kinetic_energy_and_motion": "H 94%; bends H₂O groups"}, {"frequency_cm-1": 2941, "symmetry": "A", "area_percent_of_strongest": 25, "kinetic_energy_and_motion": "H 93%; stretches O–H"}, {"frequency_cm-1": 2945, "symmetry": "B", "area_percent_of_strongest": 15, "kinetic_energy_and_motion": "H 93%; stretches O–H"}, {"frequency_cm-1": 3087, "symmetry": "B", "area_percent_of_strongest": 15, "kinetic_energy_and_motion": "H 94%; stretches O–H"}, {"frequency_cm-1": 3095, "symmetry": "A", "area_percent_of_strongest": 82, "kinetic_energy_and_motion": "H 94%; stretches O–H"}, {"frequency_cm-1": 3384, "symmetry": "A", "area_percent_of_strongest": 100, "kinetic_energy_and_motion": "H 95%; stretches O–H"}, {"frequency_cm-1": 3426, "symmetry": "B", "area_percent_of_strongest": 2, "kinetic_energy_and_motion": "H 95%; stretches O–H"}, {"frequency_cm-1": 3528, "symmetry": "B", "area_percent_of_strongest": 9, "kinetic_energy_and_motion": "H 96%; stretches O–H symmetrically"}, {"frequency_cm-1": 3549, "symmetry": "A", "area_percent_of_strongest": 19, "kinetic_energy_and_motion": "H 96%; stretches O–H"}, {"frequency_cm-1": 3569, "symmetry": "A", "area_percent_of_strongest": 8, "kinetic_energy_and_motion": "H 93%; stretches O–H"}, {"frequency_cm-1": 3578, "symmetry": "B", "area_percent_of_strongest": 11, "kinetic_energy_and_motion": "H 93%; stretches O–H antisymmetrically"}, {"frequency_cm-1": 3602, "symmetry": "B", "area_percent_of_strongest": 4, "kinetic_energy_and_motion": "H 94%; stretches O–H"}, {"frequency_cm-1": 3612, "symmetry": "A", "area_percent_of_strongest": 41, "kinetic_energy_and_motion": "H 93%; stretches O–H"}], "optical_modes_by_where_symmetry_allows_them": {"Raman and infrared": "56A + 55B"}, "mean_electronic_permittivity": 2.5}, "ground_state": {"method": "r²SCAN+rVV10", "program": "dft", "energy_above_hull_meV_per_atom": 14, "magnetic_order": "none"}, "notes_on_the_results": {"notes": ["Its lines under 50 cm⁻¹ aren't counted among the strongest, in the shares or in the efficiencies. They lie close to the laser's own line, and their areas go nearly as the inverse square of an unsure frequency. As calculated, and in percent of the strongest line above 50 cm⁻¹, the area is 18 at 49 cm⁻¹.", "The line at 3095 cm⁻¹ is 82% as strong as the strongest, so a small error could make them change places.", "In the vibration at 3384 cm⁻¹, with the largest move of an atom taken as 0.1 Å, the first-order changes of length include −0.01 to +0.11 Å for O–H (0.97 to 1.01 Å long, and changing most at 0.98).", "For the three strongest lines above 50 cm⁻¹, the sites with at least 15% of the kinetic energy are: H1 (74%) and H4 (15%) in the A line at 3384 cm⁻¹; H5 (88%) in the A line at 3095 cm⁻¹; O3 (20%) and Zr (19%) in the A line at 83 cm⁻¹. An element's sites are numbered in the structure's order.", "Polar modes are given at their transverse frequencies, with only the Raman area that is scattered within about 15 cm⁻¹ of those. Their longitudinal and oblique waves scatter at other frequencies, up to 3621 cm⁻¹, and are left out of the lines, the total and the shares.", "The remaining notes are on the crystal's structure and ground state.", "The crystal's relaxation moved far from the starting structure."]}, "run_times": {"this_property": ["r²SCAN+rVV10 finite-difference Γ-point phonons with their ground state (38 atoms, 24 k-points): 25 s on one H100 GPU.", "r²SCAN DFPT permittivity and Born charges with their ground state (38 atoms, 24 k-points, further k-points of its own for the field's response): 55 s on 4 vCPUs (AMD EPYC 9R45).", "r²SCAN DFPT Raman tensors and χ⁽²⁾ with their ground state (38 atoms, 18 k-points, 40-point k-mesh for the density and further k-points of its own for the field's response): 2.6 min on 16 vCPUs (AMD EPYC).", "Together these used 45 vCPU-minutes and 25 s of an H100."]}}